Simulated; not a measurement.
{"property": "migration barrier of a dopant or an impurity", "host": "TiO2", "host_structure": "anatase", "guest": "N", "defect": "interstitial N", "charge": 3, "unpaired_electrons": 0, "choice_of_charge": "A rough first look in r²SCAN tried the charges +3, +1, −1 and −3, and set aside −3, for which it had no lowest form that held its carriers. This one was taken as the lowest of the rest over part of the gap. It needn't be the stable one at a given Fermi level.", "definition": "The highest point of the lowest path that was found on which the guest can travel without end in at least one direction, counted from the defect's lowest form (a form is a relaxed local minimum), at a fixed charge and spin. As for diffusion in equilibrium, the path needn't pass through that form, though a guest that starts there has to get out of it first. The guest may take a host atom's site while that atom stays beside it (within 3.3 Å for the lowest form, unless the path has a lower one, and about 4.7 Å on the way, or 0.3 Å more in the larger cell). It leaves out the energy to form the defect, and any trapping at others.", "method": "Plane-wave PAW DFT in our DFT code, on the host's r²SCAN lattice, with the supercell fixed and all atoms free. Forms were relaxed from many starts and joined by climbing-image elastic bands, in r²SCAN at 420 eV, in 96 sites with one mean-value k-point. The search then went on from its low forms and hops in 216 sites with one mean-value k-point. In all it took 146 relaxations and 109 bands in r²SCAN. r²SCAN's barrier is from single points on the deciding structures, at 520 eV with 2×2×2 k-points. HSE06's adds to each of those the change from r²SCAN to HSE06 in the 96-site cell, where both relaxed the forms and the bands. HSE06 had no search of its own. The barrier has no spin polarisation. Single points at 420 eV, with the searches' k-points, then tested the lowest form and the highest saddle against r²SCAN's triplet and, if that lay under 2.5 eV above, against a start with opposite spins. Warnings about magnetism can come from those. A charged cell has a uniform background, and no correction, which would nearly cancel in a barrier. There is no zero-point, thermal, spin–orbit or added dispersion term.", "known_errors": "Against measured barriers of interstitials, r²SCAN missed 13 in covalent semiconductors, mostly silicon, by 0.11 eV on average (at worst 0.75 too low); 5 of H, Li and He in TiO₂, SnO₂ and In₂O₃ by 0.42 eV on average (at worst 1.15 too low); and 10 loosely measured ones, most in nitrides, by 0.43 eV on average (at worst 1.15 too low). HSE06 did about as well. None was of a halogen or in HfO₂, ZrO₂ or Al₂O₃, and a measured barrier can include trapping or be along a harder direction. The search can miss a lower form or path. A second one, with other random starts and twice the effort, moved 3 of 97 barriers by over 0.1 eV. VASP, on the same structures, came within 0.02 eV of 18 r²SCAN barriers of closed-shell defects in hosts with a gap, on average, and 0.11 at worst.", "migration_barrier_eV": {"r2SCAN": 1.64, "HSE06": 1.75}, "r2SCAN_barrier_is_for_travel": "in all three dimensions", "directions": {"about": "These are r²SCAN's as relaxed, and those by extent count from form A. Directions and planes are in the conventional cell, and stand for their equivalents, which together may span more dimensions than one path does. All but the lowest had a lighter search, and so are upper bounds.", "r2SCAN_barriers_by_extent_of_travel_eV": {"in all three dimensions": 1.64}}, "path": {"about": "Structures and energies here are r²SCAN's as relaxed, before the final single points, and energies count from form A. A letter stands for all of a form's copies by symmetry, and a hop may be taken either way. Up to five of the lowest forms are listed, with those on the path. Other atoms than those named may lie well off their sites.", "forms": {"A": {"r2SCAN_energy_eV": 0.0, "is": "N between the sites. Nearest to the guest are 2 O at 1.26 to 1.27 Å."}, "B": {"r2SCAN_energy_eV": 0.56, "is": "N between the sites. Nearest to the guest are 2 O at 1.24 to 1.35 Å."}, "C": {"r2SCAN_energy_eV": 0.59, "is": "N between the sites. Nearest to the guest are 2 O at 1.24 Å and 1 Ti at 2.03 Å."}, "D": {"r2SCAN_energy_eV": 0.65, "is": "N between the sites. Nearest to the guest are 3 O at 1.42 Å."}, "E": {"r2SCAN_energy_eV": 0.99, "is": "N 0.8 Å from a site of Ti, with a displaced Ti atom 2.6 Å from it. Nearest to the guest are 2 O at 1.25 to 1.27 Å."}}, "hops": [{"hop": 1, "between": ["B", "A"], "largest_moves": "N by 2.4 Å", "r2SCAN_energies_along_it_eV": [0.56, 0.75, 1.21, 1.64, 0.99, 0.19, 0.0], "is_the_highest": true}, {"hop": 2, "between": ["A", "A"], "largest_moves": "O by 0.7 Å, O by 0.7 Å and N by 0.6 Å", "r2SCAN_energies_along_it_eV": [0.0, 0.18, 0.74, 0.72, 0.49, 0.12, 0.0]}], "a_sequence_of_hops_that_repeats": [1, 1, 2], "at_the_highest_saddle": "Nearest to the guest are 1 O at 1.19 Å and 2 O at 1.81 to 1.86 Å.", "in_HSE06": "Its value is from another path than this one, which comes close in r²SCAN."}, "r2SCAN_as_relaxed_by_sites_in_the_supercell_eV": {"96": 1.62, "216": 1.64, "96, for the larger cell's form and saddle": 1.61}, "structures": {"about": "The cells are the host's r²SCAN ones. The atoms are those within 4.5 Å of the guest, in Å from it, as r²SCAN relaxed them. The saddle needn't lie beside the lowest form.", "space_group": "I4_1/amd (141)", "conventional_cell_ang": [[3.778, 0.0, 0.0], [0.0, 3.778, 0.0], [0.0, 0.0, 9.583]], "supercell_ang": [[0.0, 11.334, -9.583], [-11.334, 0.0, -9.583], [-11.334, 0.0, 9.583]], "lowest_form": ["N 0.00 0.00 0.00", "O -0.24 1.24 -0.05", "O 1.25 -0.22 -0.04", "O -0.33 -2.39 -0.49", "O -2.42 -0.32 0.37", "Ti 1.85 1.87 -0.06", "O -0.32 -0.25 2.75", "O -0.27 -0.31 -2.86", "Ti 1.58 -2.42 -0.10", "O 1.68 1.51 1.83", "Ti -2.44 1.59 -0.01", "O 1.49 1.69 -1.94", "Ti 1.60 -0.30 2.54", "Ti -0.31 1.61 -2.65", "Ti -2.23 -2.22 -0.06", "O 1.57 -2.08 1.80", "O -2.09 1.59 -1.90", "Ti -2.25 -0.32 2.34", "Ti -0.34 -2.23 -2.45", "O -2.26 1.58 1.95", "O 1.57 -2.24 -2.06", "O -2.16 -2.19 1.93", "O -2.21 -2.15 -2.04", "O 1.55 3.57 0.35", "O 3.56 1.57 -0.46", "O 3.44 -2.11 -0.45", "O -2.12 3.45 0.34", "O -0.30 3.41 2.74", "O 3.40 -0.28 -2.85", "O 3.50 -0.32 2.77", "O 1.64 -4.15 0.35"], "highest_saddle": ["N 0.00 0.00 0.00", "O -0.27 -0.78 0.86", "O 1.37 -0.67 -0.99", "O 1.42 1.05 0.58", "Ti 1.94 -0.84 1.03", "O -0.35 1.34 -1.96", "O -2.25 1.15 0.53", "Ti 1.60 1.28 -1.58", "O -2.28 -0.71 -1.08", "Ti -2.53 -0.73 0.90", "Ti -2.24 1.20 -1.49", "O 1.67 -2.62 0.53", "O -0.35 -2.60 -1.83", "O 1.49 -0.77 2.82", "O -0.35 3.02 1.36", "Ti 1.52 -2.72 -1.47", "O -2.25 -2.59 0.53", "O -2.10 -0.72 2.77", "O 1.61 3.04 -1.00", "Ti 1.52 3.11 0.99", "Ti -0.34 -0.73 3.54", "Ti -2.25 -2.62 -1.46", "Ti -2.25 3.05 0.95", "O 3.63 -0.69 1.39", "O -2.28 3.06 -1.03", "O -0.31 1.17 3.77", "O 1.58 1.19 -3.46", "O 3.44 1.09 -1.83", "Ti -0.38 1.19 -3.86", "O -2.25 1.15 -3.47", "O -0.32 -0.71 -4.23", "O -4.23 -0.73 1.36"]}, "warnings_in_any_run_including_those_set_aside": {"cutoff_below_recommended": "The cutoff of 420 eV is below the recommended 500 eV.", "changed_spin": "The magnetic moment of an atom or the cell changed by 0.2 Bohr magnetons between two SCF runs.", "changed_orbitals": "An atom's p, d or f electrons moved to other orbitals or atoms between two SCF runs.", "neb_end_point": "The last end point is at least 1.024 eV higher than another geometry on the same side of the energy maximum, so the barrier from this end point is underestimated.", "lost_moment": "An atom or the cell lost its initial magnetic moment."}, "run_times": ["a first look at one charge, with several r²SCAN relaxations side by side, in our DFT code (97 atoms): 449 s on 16 vCPUs (AMD EPYC).", "a stretch of the search, which is many r²SCAN relaxations and elastic bands, in our DFT code, 5 runs (97 to 217 atoms): 519 to 6,621 s each on 16 vCPUs (AMD EPYC).", "r²SCAN single point, in our DFT code, 2 runs (97 atoms): 21 to 24 s each on 16 vCPUs (AMD EPYC).", "r²SCAN single point, at the higher cutoff and on the finer mesh, in our DFT code, 3 runs (217 atoms): 211 to 238 s each on 16 vCPUs (AMD EPYC).", "relaxations in r²SCAN and then in HSE06, in our DFT code (97 atoms): 113 s on 16 vCPUs (AMD EPYC).", "elastic bands in r²SCAN and then in HSE06, with their ends' relaxations, in our DFT code, 2 runs (97 atoms): 868 to 1,160 s each on 16 vCPUs (AMD EPYC).", "HSE06 single point, in our DFT code (97 atoms): 99 s on 16 vCPUs (AMD EPYC).", "r²SCAN single points that test a closed shell against spin-polarised states, in our DFT code (217 atoms): 460 s on 16 vCPUs (AMD EPYC).", "r²SCAN and HSE06 single points that test a closed shell against spin-polarised states, in our DFT code, 2 runs (97 atoms): 221 to 511 s each on 16 vCPUs (AMD EPYC)."]}